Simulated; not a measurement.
{"subject": "Diffusion of Cl in place of Si, with one Si vacancy, along the coincidence interface of B20 CoSi(001) with Ti-terminated TiN(111)", "series": ["Vacancies, alone or with a guest, diffusing along the coincidence interface of B20 CoSi(001) with Ti-terminated TiN(111), in which the moving element changes", "Diffusion of Cl in place of Si, with one Si vacancy, along interfaces of CoSi (B20), in which the liner or cap changes"], "method": "Plane-wave PAW r²SCAN, at a cutoff of 510 eV, with no spin–orbit coupling, zero-point energy, tunnelling or entropy. The periodic cell has 249 sites and one defect, 8.8 Å from its images. Its size is fixed, as are the atoms at its second interface, 13.7 Å away through the CoSi and 9.4 Å on the other side. The perfect crystal's cell has 128 sites, and meshes that are about as dense. A learned potential proposed the defect's forms and the hops between them, some of several atoms at once, from 4.5 Å into the CoSi, where heights are negative, to 1.0 Å beyond the interface. The guest wasn't tried on the sites of the TiN or inside that, where it may lie lower. An optimiser of ours then relaxed on r²SCAN's forces the forms that might be lowest, and the forms and saddles of the lowest routes, aiming at 0.03 eV/Å, on 3 k-points and with a Gaussian smearing of 0.25 eV. Those runs had no spin. It passed by those of the host's hops that the potential, corrected by the case's DFT results, put about 0.3 eV or more under their route's top. Hops in which atoms pass from site to site in a ring round the cell, or that take an antisite about half its width from the rest of the defect, were left out. Each relaxed hop was traced from end to end, in steps that move no atom by more than about 1 Å, so a short one may have no points but its ends and its top. No frequencies were calculated. Each energy is a single point on 22 k-points, with a search for lower electronic states, extrapolated from a smearing of 0.15 eV. There the program solves a few k-points and interpolates to the rest, and the search's trials take a coarser mesh. The other methods are such single points on r²SCAN's deciding structures, on 22 k-points, scaled to their own volume of CoSi: PBEsol (480 eV, lengths × 1.0007) and RPBE (480 eV, lengths × 1.0174). Lengths, charges and moments are r²SCAN's. A route is a chain of hops that carries Cl on without end, at least partly along the named direction, and its migration barrier is its highest point over that defect's lowest form. A guest and its vacancy or extra atom travel together, within about half the cell's width, so routes on which they part are left out. Of the host's atoms only Si was sent from site to site, so forms and routes with antisites weren't sought, though any that turned up count. They could raise or lower the barrier. Each migration barrier counts from the lowest state in its own cell, so where the interface binds the mover it can have a higher one than the crystal and still carry more.", "known_errors": "In random cases without a gap, a second search, twice as hard and on another potential, changed the easiest direction's value by 0.03 eV on average (2% of the mean value), and by over 0.1 eV in 4 of 32, and the other direction's by 0.02 eV on average (1% of the mean value), and by over 0.1 eV in 3 of 32. In tests, mostly of metals' grain boundaries, a new search in a cell of about twice the area changed the easiest direction's value by 0.15 eV on average (8% of the mean value), and by over 0.1 eV in 7 of 12, and the other direction's by 0.13 eV on average (6% of the mean value), and by over 0.1 eV in 3 of 11. One ordered boundary or interface at 0 K isn't a real one, which is more disordered and has many routes. ", "lab_check": "This sort missed its lab check, of activation energies along wires' interfaces. Differences between liners or caps were off by 0.39 eV, or 128% of their measured size. Real liners and caps are often amorphous, and ours are crystals.", "clean_interface": {"method": "r²SCAN", "surface_cells_of_wire_and_partner": [6, 15], "angle_between_their_shortest_lattice_vectors_deg": 0.0, "wire_strain_percent": 0, "partner_principal_strains_percent": [1.5, -2.4], "wire_thickness_A": 13.7, "partner_thickness_A": 9.4, "wire_atoms_in_a_full_layer": 24, "wire_atoms_added_at_the_interface": 0, "wires_outer_layers": [{"atoms": 24, "spacing_from_the_partners_first_layer_A": 2.4}], "pairs_across_the_interface": {"Co-N": {"shortest_A": 3.25}, "Co-Ti": {"shortest_A": 2.31, "within_3.43_A": {"pairs_per_nm2": 25.2, "mean_A": 2.88}}, "Si-N": {"shortest_A": 3.25}, "Si-Ti": {"shortest_A": 2.39, "within_3.25_A": {"pairs_per_nm2": 22.6, "mean_A": 2.79}}}, "work_of_separation_J_m2": 3.92, "work_of_parting_one_layer_within_the_wire_J_m2": 3.14, "doubts": ["Some of these results are doubtful; see the notes after them."], "found_by": "learned potentials' searches over translations and the number of the wire's formula units, with the lowest forms relaxed in r²SCAN. The orientation and termination were chosen, and the interface was kept sharp.", "notes_on_the_results": {"doubts": ["It has an electronic state 0.20 eV a cell below the one in which it was relaxed."]}}, "doubts": ["Some of these results are doubtful; see the notes after them."], "in_the_perfect_crystal": [{"defect": "Cl in place of Si, with one Si vacancy", "searched": {"PET-MAD": {"starts": 42, "forms": 23, "paths": 74}, "r²SCAN": {"forms": 4, "paths": 2, "further_tops_looked_at": 5}}, "forms": [{"form": "A", "Cl": {"neighbours_A": {"Co": [2.12, 2.12, 2.18, 2.39], "Si": [2.46]}, "next_atom_beyond_those_A": 2.74, "Voronoi_volume_A3": 13.0, "from_the_nearest_Si_site_A": 0.85, "Bader_charge_e": -0.62, "moment_muB": 0.03}, "emptiest_Si_site_before_it_was_emptied": {"neighbours_A": {"Co": [2.29, 2.31, 2.31, 2.31, 2.4, 2.4, 2.4], "Si": [2.71, 2.71, 2.71, 2.71, 2.71, 2.71]}, "next_atom_beyond_those_A": 3.59, "Voronoi_volume_A3": 10.6}, "nearest_atom_to_that_site_now_A": 1.86, "Cl_to_that_A": 1.86, "over_the_lowest_form_eV": {"r²SCAN": 0.0}}, {"form": "B", "Cl": {"neighbours_A": {"Co": [2.08, 2.08, 2.2]}, "next_atom_beyond_those_A": 2.55, "Voronoi_volume_A3": 12.8, "from_the_nearest_Si_site_A": 0.72, "Bader_charge_e": -0.57, "moment_muB": -0.02}, "emptiest_Si_site_before_it_was_emptied": {"neighbours_A": {"Co": [2.29, 2.31, 2.31, 2.31, 2.4, 2.4, 2.4], "Si": [2.71, 2.71, 2.71, 2.71, 2.71, 2.71]}, "next_atom_beyond_those_A": 3.59, "Voronoi_volume_A3": 10.6}, "nearest_atom_to_that_site_now_A": 2.0, "Cl_to_that_A": 2.0, "over_the_lowest_form_eV": {"r²SCAN": 0.04}}, {"form": "C", "Cl": {"neighbours_A": {"Co": [2.09, 2.17, 2.23, 2.38, 2.62, 2.63, 2.66]}, "next_atom_beyond_those_A": 2.67, "Voronoi_volume_A3": 11.1, "from_the_nearest_Si_site_A": 0.29, "Bader_charge_e": -0.58, "moment_muB": -0.03}, "emptiest_Si_site_before_it_was_emptied": {"neighbours_A": {"Co": [2.29, 2.31, 2.31, 2.31, 2.4, 2.4, 2.4], "Si": [2.71, 2.71, 2.71, 2.71, 2.71, 2.71]}, "next_atom_beyond_those_A": 3.59, "Voronoi_volume_A3": 10.6}, "nearest_atom_to_that_site_now_A": 2.31, "Cl_to_that_A": 3.64, "over_the_lowest_form_eV": {"r²SCAN": 0.94}}, {"form": "D", "Cl": {"neighbours_A": {"Co": [2.14, 2.18, 2.18]}, "next_atom_beyond_those_A": 2.47, "Voronoi_volume_A3": 11.2, "from_the_nearest_Si_site_A": 0.26, "Bader_charge_e": -0.58, "moment_muB": -0.03}, "emptiest_Si_site_before_it_was_emptied": {"neighbours_A": {"Co": [2.29, 2.31, 2.31, 2.31, 2.4, 2.4, 2.4], "Si": [2.71, 2.71, 2.71, 2.71, 2.71, 2.71]}, "next_atom_beyond_those_A": 3.59, "Voronoi_volume_A3": 10.6}, "nearest_atom_to_that_site_now_A": 2.31, "Cl_to_that_A": 4.46, "over_the_lowest_form_eV": {"r²SCAN": 1.13}}], "main_hops": [{"hop": 1, "between_forms": ["C", "D"], "atoms_that_move_A": [["Si", 2.49]], "Si_at_the_top": {"neighbours_A": {"Co": [2.1, 2.18, 2.21, 2.42, 2.43], "Si": [2.28]}, "next_atom_beyond_those_A": 2.87, "Voronoi_volume_A3": 12.8, "Bader_charge_e": 0.67, "moment_muB": 0.01}, "top_over_its_two_ends_eV": {"r²SCAN": [1.06, 0.88]}, "top_over_the_lowest_form_eV": {"r²SCAN": 2.0}}], "lowest_route_in_any_direction": {"hops_in_a_repeat": 8, "repeat_A": 4.38, "highest_hop": 1, "migration_barrier_eV": {"r²SCAN": 2.0, "PBEsol": 1.78, "RPBE": 1.72}}}], "at_the_interface": [{"defect": "Cl in place of Si, with one Si vacancy", "searched": {"PET-MAD": {"starts": 292, "forms": 283, "paths": 461}, "r²SCAN": {"forms": 29, "paths": 21, "further_tops_looked_at": 20}}, "forms": [{"form": "A", "Cl": {"height_A": -0.75, "neighbours_A": {"Co": [2.11, 2.14], "Ti": [2.35, 2.37]}, "next_atom_beyond_those_A": 2.65, "Voronoi_volume_A3": 13.6, "from_the_nearest_Si_site_A": 1.31, "Bader_charge_e": -0.82, "moment_muB": 0.01}, "emptiest_Si_site_before_it_was_emptied": {"height_A": -1.88, "neighbours_A": {"Co": [2.18, 2.26, 2.29, 2.31, 2.42, 2.43], "Si": [2.48, 2.59, 2.67, 2.74, 2.76], "Ti": [2.83]}, "next_atom_beyond_those_A": 3.57, "Voronoi_volume_A3": 10.8}, "nearest_atom_to_that_site_now_A": 1.65, "Cl_to_that_A": 1.65, "over_the_lowest_form_eV": {"r²SCAN": 0.0}}, {"form": "B", "Cl": {"height_A": -0.91, "neighbours_A": {"Co": [2.13, 2.24], "Ti": [2.33]}, "next_atom_beyond_those_A": 2.63, "Voronoi_volume_A3": 13.6, "from_the_nearest_Si_site_A": 0.78, "Bader_charge_e": -0.74, "moment_muB": -0.01}, "emptiest_Si_site_before_it_was_emptied": {"height_A": -0.98, "neighbours_A": {"Co": [2.3, 2.34, 2.38, 2.38, 2.48], "Ti": [2.48, 2.68, 2.92], "Si": [2.58, 2.61, 2.71]}, "next_atom_beyond_those_A": 3.45, "Voronoi_volume_A3": 11.9}, "nearest_atom_to_that_site_now_A": 2.11, "Cl_to_that_A": 3.25, "over_the_lowest_form_eV": {"r²SCAN": 1.89}}, {"form": "C", "Cl": {"height_A": -0.54, "neighbours_A": {"Co": [2.07, 2.1], "Ti": [2.28, 2.34]}, "next_atom_beyond_those_A": 2.75, "Voronoi_volume_A3": 12.8, "from_the_nearest_Si_site_A": 0.82, "Bader_charge_e": -0.87, "moment_muB": -0.01}, "emptiest_Si_site_before_it_was_emptied": {"height_A": -1.56, "neighbours_A": {"Co": [2.28, 2.32, 2.33, 2.39, 2.4, 2.66], "Si": [2.62, 2.63, 2.84, 2.87]}, "next_atom_beyond_those_A": 2.89, "Voronoi_volume_A3": 12.3}, "nearest_atom_to_that_site_now_A": 2.32, "Cl_to_that_A": 3.17, "over_the_lowest_form_eV": {"r²SCAN": 2.31}}, {"form": "D", "Cl": {"height_A": -0.72, "neighbours_A": {"Co": [2.21, 2.32, 2.43], "Ti": [2.39, 2.45, 2.64], "Si": [2.74]}, "next_atom_beyond_those_A": 2.91, "Voronoi_volume_A3": 13.1, "from_the_nearest_Si_site_A": 0.92, "Bader_charge_e": -0.8, "moment_muB": 0.02}, "emptiest_Si_site_before_it_was_emptied": {"height_A": -3.17, "neighbours_A": {"Co": [2.31, 2.32, 2.33, 2.33, 2.38, 2.39, 2.44], "Si": [2.61, 2.68, 2.7, 2.71, 2.74, 2.87]}, "next_atom_beyond_those_A": 3.56, "Voronoi_volume_A3": 10.6}, "nearest_atom_to_that_site_now_A": 2.28, "Cl_to_that_A": 5.07, "over_the_lowest_form_eV": {"r²SCAN": 2.41}}, {"form": "E", "Cl": {"height_A": -1.33, "neighbours_A": {"Co": [2.16, 2.17, 2.38, 2.51], "Ti": [2.46], "Si": [2.62]}, "next_atom_beyond_those_A": 2.83, "Voronoi_volume_A3": 13.2, "from_the_nearest_Si_site_A": 0.5, "Bader_charge_e": -0.69, "moment_muB": -0.01}, "emptiest_Si_site_before_it_was_emptied": {"height_A": -3.9, "neighbours_A": {"Co": [2.3, 2.31, 2.32, 2.34, 2.41, 2.41, 2.46], "Si": [2.7, 2.7, 2.74, 2.74, 2.74, 2.81]}, "next_atom_beyond_those_A": 3.5, "Voronoi_volume_A3": 10.8}, "nearest_atom_to_that_site_now_A": 2.33, "Cl_to_that_A": 2.83, "over_the_lowest_form_eV": {"r²SCAN": 2.76}}], "main_hops": [{"hop": 1, "between_forms": ["B", "C"], "atoms_that_move_A": [["Cl", 2.61]], "Cl_at_the_top": {"height_A": -0.64, "neighbours_A": {"Co": [1.98, 2.06], "Ti": [2.16]}, "next_atom_beyond_those_A": 2.72, "Voronoi_volume_A3": 15.2, "Bader_charge_e": -0.81, "moment_muB": 0.01}, "top_over_its_two_ends_eV": {"r²SCAN": [1.5, 1.07]}, "top_over_the_lowest_form_eV": {"r²SCAN": 3.39}}, {"hop": 2, "between_forms": ["one that isn't listed", "one that isn't listed"], "atoms_that_move_A": [["Si", 2.64]], "Si_at_the_top": {"height_A": -2.71, "neighbours_A": {"Co": [2.17, 2.22, 2.22, 2.29, 2.48], "Si": [2.32]}, "next_atom_beyond_those_A": 2.91, "Voronoi_volume_A3": 13.2, "Bader_charge_e": 0.5, "moment_muB": -0.03}, "top_over_the_lowest_form_eV": {"r²SCAN": 3.53}}, {"hop": 3, "between_forms": ["E", "D"], "atoms_that_move_A": [["Si", 2.6], ["Cl", 0.97]], "Cl_at_the_top": {"height_A": -1.23, "neighbours_A": {"Co": [2.14, 2.18, 2.34, 2.62], "Ti": [2.4], "Si": [2.67]}, "next_atom_beyond_those_A": 2.8, "Voronoi_volume_A3": 13.1, "Bader_charge_e": -0.7, "moment_muB": -0.01}, "top_over_its_two_ends_eV": {"r²SCAN": [0.9, 1.24]}, "top_over_the_lowest_form_eV": {"r²SCAN": 3.65}}], "lowest_route_along_[100]": {"hops_in_a_repeat": 28, "repeat_A": {"[100]": 4.38, "[010]": 13.15}, "highest_hop": 3, "migration_barrier_eV": {"r²SCAN": 3.65, "PBEsol": 3.57, "RPBE": 3.15}}, "lowest_route_along_[010]": {"hops_in_a_repeat": 28, "repeat_A": {"[100]": 4.38, "[010]": 13.15}, "highest_hop": 3, "migration_barrier_eV": {"r²SCAN": 3.65, "PBEsol": 3.57, "RPBE": 3.15}}}], "result": {"in the perfect crystal": {"migration_barrier_eV": {"r²SCAN": 2.0, "PBEsol": 1.78, "RPBE": 1.72}}, "along [100]": {"migration_barrier_eV": {"r²SCAN": 3.65, "PBEsol": 3.57, "RPBE": 3.15}}, "along [010]": {"migration_barrier_eV": {"r²SCAN": 3.65, "PBEsol": 3.57, "RPBE": 3.15}}, "segregation_energy_eV_negative_if_bound": {"r²SCAN": -3.67, "PBEsol": -3.42, "RPBE": -3.06}, "easiest_top_over_the_lowest_state_in_the_perfect_crystal_eV": {"r²SCAN": -0.02, "PBEsol": 0.15, "RPBE": 0.1}, "easiest_direction_less_the_perfect_crystal_eV": {"r²SCAN": 1.65, "PBEsol": 1.79, "RPBE": 1.43}, "agreement": "The methods agree on the sign. In r²SCAN, PBEsol and RPBE the migration barrier is higher along the interface. They span 0.36 eV, or 20% of the largest.", "with_the_segregation_energy_counted": {"about": "That difference plus the segregation energy is the change in the activation energy of the flux that this defect carries, while it's dilute and in equilibrium with the perfect crystal. A strongly bound one soon fills its sites, and then gains less. Another defect may carry more.", "easiest_direction_less_the_perfect_crystal_eV": {"r²SCAN": -2.02, "PBEsol": -1.63, "RPBE": -1.62}, "agreement": "The methods agree on the sign. In r²SCAN, PBEsol and RPBE that flux has a lower activation energy along the interface. They span 0.40 eV, or 20% of the largest."}, "log10_rates": {"about": "The common logarithm of (kT/h) exp(−E/kT), per second, with that migration barrier as E. The prefactor is assumed, and entropies and correlation are left out, so it may be off by a few powers of ten. It's for a defect that is already there.", "at_100_C": {"easiest direction": {"r²SCAN": -36.4, "PBEsol": -35.3, "RPBE": -29.7, "spread": 6.7}, "perfect crystal": {"r²SCAN": -14.1, "PBEsol": -11.2, "RPBE": -10.3, "spread": 3.8}}, "at_400_C": {"easiest direction": {"r²SCAN": -14.2, "PBEsol": -13.6, "RPBE": -10.4, "spread": 3.8}, "perfect crystal": {"r²SCAN": -1.8, "PBEsol": -0.2, "RPBE": 0.3, "spread": 2.1}}}}, "structures": {"of": "Cl in place of Si, with one Si vacancy, at the interface, relaxed in r²SCAN", "cell_A": [[8.7644, 0.0, 0.0], [-4.3822, 13.1466, 0.0], [-0.7296, 0.1152, 23.0593]], "interface_at_z_A": 11.53, "symbols": "Co Co Co Co Co Co Co Co Co Co Co Co N N N N N N N N N N N N N N N Ti Ti Ti Ti Ti Ti Ti Ti Ti Ti Ti Ti Ti Ti Ti Si Si Si Si Si Si Si Si Si Si Si Si Co Co Co Co Co Co Co Co Co Co Co Co Co Co Co Co Co Co Co Co Co Co Co Co Co Co Co Co Co Co Co Co Co Co Co Co Co Co Co Co Co Co Co Co Co Co Co Co Co Co Co Co Co Co Co Co Co Co Co Co Ti Ti Ti Ti Ti Ti Ti Ti Ti Ti Ti Ti Ti Ti Ti N N N N N N N N N N N N N N N Ti Ti Ti Ti Ti Ti Ti Ti Ti Ti Ti Ti Ti Ti Ti N N N N N N N N N N N N N N N Ti Ti Ti Ti Ti Ti Ti Ti Ti Ti Ti Ti Ti Ti Ti Si Si Si Si Si Si Si Si Si Si Si Si Si Si Si Si Si Si Si Si Si Si Si Si Si Si Si Si Si Si Si Si Si Si Si Si Si Si Si Si Si Si Si Si Si Si Si Si Si Si Si Si Si Si Si Si Si Si Cl", "lowest_form_A": [[3.41, 12.78, 21.88], [-0.92, 4.05, 21.73], [-0.78, 8.61, 21.86], [-0.72, 12.82, 21.89], [3.56, 4.15, 21.72], [3.52, 8.7, 21.86], [-3.93, 10.73, 22.68], [0.44, 1.92, 22.49], [0.45, 6.37, 22.61], [0.4, 10.7, 22.89], [4.8, 1.92, 22.72], [4.85, 6.37, 22.59], [-1.47, 6.17, 18.58], [-0.01, 8.82, 18.67], [0.01, 3.61, 18.57], [1.44, 6.21, 18.6], [2.9, 8.77, 18.66], [1.45, 1.0, 18.62], [2.92, 3.53, 18.58], [4.36, 6.16, 18.62], [-2.94, 8.82, 18.68], [-1.48, 11.44, 18.7], [4.38, 0.95, 18.68], [5.82, 3.57, 18.63], [1.46, 11.47, 18.73], [7.29, 0.95, 18.64], [-4.36, 11.51, 18.67], [5.84, 5.3, 19.82], [-1.47, 7.9, 19.74], [-1.44, 2.77, 19.66], [-0.02, 5.35, 19.8], [1.44, 7.9, 19.91], [0.0, 0.12, 19.78], [1.45, 2.79, 19.82], [2.9, 5.27, 19.65], [4.34, 7.86, 19.83], [-2.95, 10.54, 19.85], [2.88, 0.1, 19.75], [4.37, 2.69, 19.84], [-0.01, 10.6, 19.94], [1.47, 13.24, 19.92], [2.97, 10.55, 19.71], [2.47, 10.73, 22.03], [6.92, 1.78, 21.87], [-1.69, 6.35, 21.82], [-1.67, 10.73, 22.0], [2.73, 1.84, 21.8], [2.69, 6.47, 21.8], [-3.06, 12.84, 22.18], [1.31, 4.17, 22.2], [1.33, 8.51, 22.61], [1.31, 12.81, 22.71], [5.69, 4.06, 22.4], [-3.04, 8.52, 22.39], [3.36, 9.65, 1.02], [7.76, 0.88, 0.95], [-1.03, 5.25, 0.85], [-1.06, 9.61, 0.98], [3.31, 0.84, 0.86], [3.34, 5.26, 0.81], [-2.3, 11.82, 1.88], [2.08, 3.04, 1.77], [2.1, 7.43, 1.82], [2.1, 11.83, 1.91], [6.49, 3.05, 1.79], [-2.29, 7.43, 1.82], [4.29, 12.76, 3.14], [-0.1, 3.98, 3.05], [-0.11, 8.34, 3.12], [-0.11, 12.76, 3.15], [4.28, 3.98, 3.04], [4.28, 8.36, 3.11], [-3.22, 10.55, 4.06], [1.16, 1.79, 4.01], [1.16, 6.17, 3.98], [1.16, 10.56, 4.07], [5.54, 1.79, 4.01], [5.54, 6.16, 3.98], [3.36, 9.63, 5.33], [7.74, 0.87, 5.31], [-1.02, 5.24, 5.26], [-1.03, 9.63, 5.34], [3.34, 0.87, 5.31], [3.34, 5.25, 5.23], [-2.3, 11.81, 6.27], [2.08, 3.04, 6.16], [2.09, 7.45, 6.19], [2.1, 11.82, 6.27], [6.48, 3.05, 6.19], [-2.28, 7.44, 6.2], [4.27, 12.76, 7.54], [-0.09, 3.98, 7.46], [-0.08, 8.36, 7.5], [-0.08, 12.75, 7.51], [4.3, 3.99, 7.39], [4.32, 8.37, 7.49], [-3.23, 10.53, 8.5], [1.13, 1.8, 8.44], [1.16, 6.19, 8.34], [1.19, 10.54, 8.46], [5.58, 1.79, 8.36], [5.56, 6.16, 8.28], [3.42, 9.51, 9.77], [7.74, 0.84, 9.88], [-0.96, 5.18, 9.73], [-0.96, 9.56, 9.76], [3.33, 0.78, 9.62], [3.31, 5.23, 9.46], [-2.28, 11.73, 10.64], [2.23, 3.03, 10.42], [2.16, 7.29, 10.52], [2.0, 11.88, 10.64], [6.38, 3.07, 10.49], [-2.26, 7.21, 10.53], [-2.95, 10.66, 12.7], [2.92, 0.09, 12.51], [-1.51, 8.06, 12.52], [-0.01, 10.62, 12.54], [1.49, 13.16, 12.69], [-0.06, 5.39, 12.49], [1.44, 8.03, 12.63], [2.9, 10.58, 12.57], [-4.39, 13.14, 12.53], [1.42, 2.69, 12.57], [2.88, 5.33, 12.45], [4.37, 8.02, 12.46], [4.38, 2.64, 12.49], [5.86, 5.38, 12.44], [7.31, 2.67, 12.57], [-1.48, 9.77, 13.74], [-0.01, 12.36, 13.72], [-0.03, 7.11, 13.68], [1.45, 9.76, 13.78], [2.93, 12.32, 13.79], [1.44, 4.48, 13.67], [2.91, 7.1, 13.68], [4.36, 9.72, 13.76], [-2.92, 12.39, 13.77], [2.9, 1.82, 13.69], [4.38, 4.46, 13.66], [5.82, 7.13, 13.67], [5.84, 1.82, 13.73], [-1.49, 4.45, 13.64], [-0.01, 1.79, 13.73], [-2.94, 8.85, 14.94], [-1.44, 11.48, 14.96], [-1.48, 6.21, 14.87], [-0.03, 8.85, 14.94], [1.44, 11.46, 14.96], [-0.02, 3.6, 14.91], [1.45, 6.2, 14.87], [2.92, 8.83, 14.94], [4.36, 11.48, 14.99], [1.45, 0.96, 14.93], [2.92, 3.59, 14.86], [4.36, 6.2, 14.85], [4.37, 0.96, 14.95], [5.83, 3.58, 14.87], [7.31, 0.95, 14.95], [-1.48, 7.96, 16.17], [-0.01, 10.59, 16.22], [-0.02, 5.35, 16.14], [1.44, 7.97, 16.18], [2.91, 10.58, 16.21], [1.46, 2.72, 16.15], [2.92, 5.34, 16.12], [4.37, 7.95, 16.17], [-2.93, 10.59, 16.22], [-1.46, 13.22, 16.2], [4.37, 2.71, 16.14], [5.82, 5.34, 16.13], [1.44, 13.22, 16.21], [7.29, 2.71, 16.15], [-4.39, 13.22, 16.2], [5.82, 7.08, 17.42], [-1.47, 9.72, 17.48], [-1.48, 4.47, 17.4], [-0.0, 7.08, 17.41], [1.44, 9.72, 17.48], [0.01, 1.83, 17.4], [1.44, 4.45, 17.35], [2.9, 7.09, 17.42], [4.37, 9.71, 17.47], [-2.93, 12.32, 17.43], [2.92, 1.83, 17.42], [4.39, 4.44, 17.39], [0.01, 12.33, 17.51], [5.82, 1.82, 17.42], [2.9, 12.36, 17.47], [4.26, 11.87, 1.03], [-0.12, 3.1, 0.88], [-0.15, 7.5, 0.95], [-0.19, 11.89, 1.06], [4.19, 3.12, 0.9], [4.25, 7.52, 0.94], [-3.17, 9.68, 1.78], [1.21, 0.92, 1.7], [1.22, 5.28, 1.68], [1.21, 9.67, 1.87], [5.58, 0.93, 1.78], [5.59, 5.29, 1.67], [3.42, 10.51, 3.22], [7.79, 1.75, 3.15], [-0.98, 6.1, 3.11], [-0.99, 10.5, 3.2], [3.39, 1.74, 3.13], [3.41, 6.11, 3.1], [-2.36, 12.7, 4.0], [2.03, 3.93, 3.91], [2.04, 8.3, 3.98], [2.03, 12.7, 4.02], [6.42, 3.93, 3.92], [-2.34, 8.31, 3.97], [4.23, 11.88, 5.4], [-0.16, 3.11, 5.33], [-0.15, 7.48, 5.36], [-0.16, 11.87, 5.4], [4.22, 3.1, 5.3], [4.24, 7.5, 5.33], [-3.15, 9.69, 6.2], [1.21, 0.91, 6.19], [1.21, 5.3, 6.12], [1.22, 9.69, 6.21], [5.6, 0.92, 6.18], [5.61, 5.3, 6.1], [3.42, 10.51, 7.64], [7.78, 1.75, 7.62], [-0.98, 6.1, 7.58], [-0.97, 10.5, 7.63], [3.43, 1.79, 7.6], [3.44, 6.14, 7.44], [-2.38, 12.66, 8.4], [2.04, 3.9, 8.25], [2.07, 8.3, 8.36], [2.07, 12.71, 8.43], [6.4, 3.96, 8.35], [-2.3, 8.27, 8.38], [4.24, 11.73, 10.18], [-0.11, 3.07, 10.13], [-0.09, 7.4, 9.98], [-0.14, 11.85, 9.96], [-3.12, 9.42, 10.55], [1.29, 0.91, 10.55], [1.26, 5.15, 10.37], [1.27, 9.57, 10.54], [5.41, 0.99, 10.45], [4.33, 7.31, 9.84], [4.62, 4.24, 10.78]], "top_of_the_easiest_route_A": [[3.41, 12.78, 21.88], [-0.92, 4.05, 21.73], [-0.78, 8.61, 21.86], [-0.72, 12.82, 21.89], [3.56, 4.15, 21.72], [3.52, 8.7, 21.86], [-3.93, 10.73, 22.68], [0.44, 1.92, 22.49], [0.45, 6.37, 22.61], [0.4, 10.7, 22.89], [4.8, 1.92, 22.72], [4.85, 6.37, 22.59], [-1.47, 6.17, 18.58], [-0.01, 8.82, 18.67], [0.01, 3.61, 18.57], [1.44, 6.21, 18.6], [2.9, 8.77, 18.66], [1.45, 1.0, 18.62], [2.92, 3.53, 18.58], [4.36, 6.16, 18.62], [-2.94, 8.82, 18.68], [-1.48, 11.44, 18.7], [4.38, 0.95, 18.68], [5.82, 3.57, 18.63], [1.46, 11.47, 18.73], [7.29, 0.95, 18.64], [-4.36, 11.51, 18.67], [5.84, 5.3, 19.82], [-1.47, 7.9, 19.74], [-1.44, 2.77, 19.66], [-0.02, 5.35, 19.8], [1.44, 7.9, 19.91], [0.0, 0.12, 19.78], [1.45, 2.79, 19.82], [2.9, 5.27, 19.65], [4.34, 7.86, 19.83], [-2.95, 10.54, 19.85], [2.88, 0.1, 19.75], [4.37, 2.69, 19.84], [-0.01, 10.6, 19.94], [1.47, 13.24, 19.92], [2.97, 10.55, 19.71], [2.47, 10.73, 22.03], [6.92, 1.78, 21.87], [-1.69, 6.35, 21.82], [-1.67, 10.73, 22.0], [2.73, 1.84, 21.8], [2.69, 6.47, 21.8], [-3.06, 12.84, 22.18], [1.31, 4.17, 22.2], [1.33, 8.51, 22.61], [1.31, 12.81, 22.71], [5.69, 4.06, 22.4], [-3.04, 8.52, 22.39], [3.35, 9.65, 1.02], [7.76, 0.88, 0.94], [-1.03, 5.26, 0.84], [-1.06, 9.62, 0.98], [3.31, 0.84, 0.86], [3.34, 5.26, 0.8], [-2.3, 11.83, 1.87], [2.08, 3.05, 1.76], [2.1, 7.44, 1.81], [2.09, 11.83, 1.91], [6.49, 3.06, 1.78], [-2.29, 7.44, 1.81], [4.28, 12.77, 3.14], [-0.1, 3.98, 3.03], [-0.12, 8.35, 3.12], [-0.12, 12.76, 3.15], [4.28, 3.99, 3.02], [4.28, 8.37, 3.11], [-3.22, 10.57, 4.04], [1.16, 1.8, 4.0], [1.16, 6.17, 3.95], [1.14, 10.56, 4.07], [5.54, 1.8, 3.99], [5.55, 6.18, 3.97], [3.32, 9.66, 5.31], [7.74, 0.89, 5.29], [-1.03, 5.27, 5.24], [-1.05, 9.62, 5.36], [3.32, 0.88, 5.27], [3.36, 5.26, 5.22], [-2.31, 11.81, 6.28], [2.08, 3.06, 6.15], [2.12, 7.43, 6.16], [2.08, 11.85, 6.25], [6.48, 3.06, 6.15], [-2.26, 7.52, 6.24], [4.27, 12.8, 7.52], [-0.11, 4.02, 7.42], [0.06, 8.29, 7.46], [-0.06, 12.87, 7.43], [4.3, 3.98, 7.37], [4.31, 8.4, 7.49], [-3.31, 10.67, 8.52], [1.12, 1.86, 8.44], [1.19, 6.18, 8.32], [1.3, 10.49, 8.46], [5.59, 1.82, 8.36], [5.56, 6.11, 8.27], [3.48, 9.55, 9.76], [7.73, 0.87, 9.86], [-0.97, 5.19, 9.7], [-0.89, 9.45, 9.94], [3.34, 0.97, 9.62], [3.36, 5.22, 9.46], [-2.36, 11.84, 10.66], [2.21, 3.13, 10.49], [2.25, 7.29, 10.48], [2.03, 11.84, 10.61], [6.35, 3.15, 10.49], [-2.25, 7.17, 10.56], [-2.96, 10.64, 12.68], [2.89, 0.1, 12.56], [-1.51, 8.05, 12.54], [-0.01, 10.61, 12.51], [1.49, 13.19, 12.71], [-0.04, 5.36, 12.51], [1.44, 8.0, 12.64], [2.9, 10.58, 12.56], [-4.39, 13.15, 12.54], [1.41, 2.68, 12.61], [2.91, 5.33, 12.43], [4.36, 8.01, 12.44], [4.38, 2.7, 12.45], [5.9, 5.37, 12.65], [7.31, 2.66, 12.58], [-1.48, 9.76, 13.74], [-0.02, 12.35, 13.71], [-0.04, 7.09, 13.68], [1.45, 9.75, 13.77], [2.93, 12.31, 13.79], [1.45, 4.48, 13.67], [2.92, 7.09, 13.68], [4.35, 9.71, 13.74], [-2.93, 12.38, 13.78], [2.92, 1.84, 13.68], [4.38, 4.45, 13.64], [5.82, 7.14, 13.7], [5.83, 1.83, 13.73], [-1.45, 4.42, 13.69], [-0.02, 1.78, 13.74], [-2.95, 8.84, 14.94], [-1.44, 11.48, 14.96], [-1.47, 6.21, 14.9], [-0.03, 8.84, 14.93], [1.43, 11.45, 14.96], [-0.02, 3.6, 14.93], [1.45, 6.2, 14.87], [2.92, 8.83, 14.94], [4.36, 11.48, 14.98], [1.45, 0.95, 14.94], [2.93, 3.59, 14.86], [4.35, 6.2, 14.88], [4.36, 0.96, 14.95], [5.83, 3.56, 14.89], [7.3, 0.94, 14.96], [-1.48, 7.96, 16.18], [-0.02, 10.58, 16.22], [-0.01, 5.34, 16.15], [1.44, 7.97, 16.18], [2.91, 10.58, 16.21], [1.46, 2.71, 16.16], [2.91, 5.33, 16.13], [4.37, 7.96, 16.18], [-2.93, 10.58, 16.22], [-1.46, 13.21, 16.2], [4.37, 2.7, 16.15], [5.82, 5.34, 16.15], [1.44, 13.21, 16.21], [7.29, 2.7, 16.16], [-4.39, 13.22, 16.2], [5.82, 7.08, 17.42], [-1.47, 9.72, 17.48], [-1.48, 4.47, 17.4], [-0.0, 7.08, 17.42], [1.43, 9.72, 17.48], [0.01, 1.82, 17.41], [1.44, 4.44, 17.36], [2.9, 7.09, 17.42], [4.37, 9.71, 17.47], [-2.93, 12.32, 17.43], [2.92, 1.83, 17.42], [4.39, 4.44, 17.4], [0.0, 12.33, 17.51], [5.82, 1.82, 17.42], [2.9, 12.35, 17.47], [4.26, 11.87, 1.02], [-0.13, 3.1, 0.88], [-0.15, 7.5, 0.95], [-0.19, 11.89, 1.06], [4.19, 3.13, 0.89], [4.25, 7.52, 0.93], [-3.17, 9.69, 1.77], [1.21, 0.92, 1.7], [1.22, 5.29, 1.67], [1.21, 9.67, 1.87], [5.58, 0.93, 1.78], [5.59, 5.3, 1.67], [3.41, 10.52, 3.2], [7.79, 1.76, 3.14], [-0.98, 6.11, 3.1], [-0.99, 10.51, 3.21], [3.39, 1.75, 3.11], [3.42, 6.12, 3.09], [-2.36, 12.7, 4.0], [2.03, 3.94, 3.9], [2.04, 8.31, 3.97], [2.02, 12.7, 4.01], [6.42, 3.94, 3.9], [-2.33, 8.31, 3.97], [4.22, 11.9, 5.39], [-0.16, 3.13, 5.3], [-0.14, 7.48, 5.33], [-0.19, 11.84, 5.44], [4.22, 3.12, 5.27], [4.26, 7.51, 5.34], [-3.27, 9.73, 6.12], [1.2, 0.93, 6.18], [1.21, 5.31, 6.09], [1.2, 9.73, 6.24], [5.6, 0.94, 6.13], [5.63, 5.33, 6.09], [3.4, 10.54, 7.62], [7.79, 1.77, 7.6], [-0.99, 6.19, 7.58], [3.4, 1.77, 7.51], [3.45, 6.15, 7.42], [-2.32, 12.72, 8.36], [2.01, 3.94, 8.24], [2.14, 8.3, 8.33], [2.03, 12.71, 8.41], [6.47, 3.96, 8.27], [-1.63, 9.5, 7.76], [4.21, 11.8, 10.17], [-0.12, 3.09, 10.18], [-0.06, 7.36, 9.94], [4.24, 3.13, 9.65], [4.37, 7.42, 9.68], [-3.08, 9.36, 10.48], [1.28, 0.97, 10.55], [1.29, 5.21, 10.36], [1.4, 9.44, 10.53], [5.48, 1.03, 10.48], [5.42, 5.19, 10.31], [-0.27, 11.51, 10.3]]}, "notes_on_the_results": {"doubts": ["For Cl in place of Si, with one Si vacancy, at the interface: in r²SCAN, the cell without the defect is magnetic, which may be an artefact.", "For Cl in place of Si, with one Si vacancy, at the interface: the final single point at its lowest form is magnetic, which lowers it by 0.41 eV in r²SCAN, and it wasn't relaxed in that state.", "For Cl in place of Si, with one Si vacancy, at the interface: the final single point at its highest point along [100] is magnetic, which lowers it by 0.46 eV in r²SCAN, and it wasn't relaxed in that state.", "For Cl in place of Si, with one Si vacancy, at the interface: the final single point at its highest point along [010] is magnetic, which lowers it by 0.46 eV in r²SCAN, and it wasn't relaxed in that state.", "For Cl in place of Si, with one Si vacancy, in the perfect crystal: the final single point at its lowest form is magnetic, which lowers it by 0.20 eV in r²SCAN, and it wasn't relaxed in that state.", "For Cl in place of Si, with one Si vacancy, in the perfect crystal: the final single point at its highest point in any direction is magnetic, which lowers it by 0.10 eV in r²SCAN, and it wasn't relaxed in that state.", "r²SCAN gives CoSi moments here that are probably that functional's error, and which have moved its values at such interfaces by up to about 30%. So the other methods are the better guide."]}, "run_times": ["search for forms and paths on the learned potential PET-MAD (248 atoms): 8,727 s on 16 vCPUs (AMD EPYC).", "r²SCAN relaxations of forms, paths and saddles in the DFT code, 22 runs (248 atoms): 14 to 133 s each on one H100.", "force constants on the learned potential PET-MAD, from which DFT's optimiser starts, 16 runs (248 atoms): 123 to 641 s each on 8 vCPUs (AMD EPYC).", "search for forms and paths on the learned potential PET-MAD, 16 runs (127 to 248 atoms): 2 to 2,061 s each on 8 vCPUs (AMD EPYC, Intel Xeon).", "r²SCAN single point, with a search for lower electronic states, in the DFT code, 13 runs (127 to 248 atoms): 126 to 547 s each on one H100.", "PBEsol stresses of the perfect crystal, for its lattice, in the DFT code (8 atoms): 11 s on 16 vCPUs (AMD EPYC).", "PBEsol single point, with a search for lower electronic states, in the DFT code, 5 runs (127 to 248 atoms): 25 to 53 s each on one H100.", "RPBE stresses of the perfect crystal, for its lattice, in the DFT code (8 atoms): 11 s on 16 vCPUs (AMD EPYC).", "RPBE single point, with a search for lower electronic states, in the DFT code, 5 runs (127 to 248 atoms): 26 to 116 s each on one H100.", "r²SCAN single point, with a search for lower electronic states, in the DFT code, 2 runs (128 to 249 atoms): 32 to 287 s each on one H200.", "PBEsol single point, with a search for lower electronic states, in the DFT code, 2 runs (128 to 249 atoms): 23 to 37 s each on one H200.", "RPBE single point, with a search for lower electronic states, in the DFT code, 2 runs (128 to 249 atoms): 22 to 47 s each on one H200.", "r²SCAN relaxations of forms, paths and saddles in the DFT code, 7 runs (127 atoms): 155 to 1,058 s each on 8 vCPUs (AMD EPYC 9755)."]}